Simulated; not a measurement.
{"formula": "YCrO4", "space_group": "I4_1/amd", "property": "relaxed structure and ground state", "method": {"name": "r²SCAN", "program": "dft", "in_general": "The crystal is relaxed with density functional theory in a plane-wave PAW code, using r²SCAN, a meta-GGA functional, with spin. DFT starts from a learned potential's guess (PET-MAD or PET-OMat) where that lies near the starting structure, and from the starting structure too where the guess goes far. A few collinear magnetic orders are tried wherever a moment survives, and the relaxation keeps the starting symmetry unless such an order lowers it. All this is at 0 K, for perfectly ordered crystals, without zero-point energy, spin–orbit coupling, a Hubbard U or long-range dispersion forces.", "caveats": ["The ground state's runs didn't search the filling of the open d or f shell, so a state of lower energy, perhaps with a gap, may have been missed."]}, "caution": "Some of these results are doubtful; see the notes after them.", "values": {"volume_Å3_per_atom": 13.17, "density_g_per_cm3": 4.31, "formation_energy_eV_per_atom": -2.834, "cohesive_energy_eV_per_atom": 6.0, "band_gap_eV": 0.0, "magnetic_order": "ferromagnetic", "net_spin_moment_μB_per_formula_unit": 1.0, "largest_atomic_spin_moment_μB": 0.8}, "structure": {"origin_choice": 2, "cell": {"a": 7.115, "c": 6.242}, "sites": [["Y", "4a", 0, 0.75, 0.125], ["Cr", "4b", 0, 0.25, 0.375], ["O", "16h", 0, 0.0665, 0.2025]], "relaxed_in": "r²SCAN", "starting_structure": "a measured one from the Crystallography Open Database", "before_relaxation": {"space_group": "I4_1/amd", "origin_choice": 2, "cell": {"a": 7.112, "c": 6.251}, "sites": [["Y", "4a", 0, 0.75, 0.125], ["Cr", "4b", 0, 0.25, 0.375], ["O", "16h", 0, 0.068, 0.207]]}}, "measured": ["Measured at an unlisted temperature: a = 7.112 Å and c = 6.251 Å (Comptes Rendus Hebdomadaires des Seances de l'Academie des Sciences 259, 411, 1964; COD 1008143). The relaxed volume is 0.1% smaller. In the measured cell, the relaxed fractional coordinates put every atom within 0.03 Å of its measured place."], "notes_on_the_results": {"notes": ["Relaxed YCrO₄: space group I4_1/amd, 12 atoms in the primitive cell, 13.17 Å³ per atom, 4.31 g/cm³", "Neighbours: Y has 8 O (4 at 2.30 and 4 at 2.43 Å) [distorted YO₈ triangular dodecahedron]. Cr has 4 O at 1.69 Å [CrO₄ tetrahedron, angles 101 to 114°]. O has 1 Cr at 1.69 Å and 2 Y at 2.30 and 2.43 Å. The shortest Y–Cr distance is 3.12 Å, Y–Y 3.88 Å and Cr–Cr 3.88 Å.", "Formation energy: −2.834 eV per atom, from hcp Y (space group P6_3/mmc, ferromagnetic in r²SCAN, unlike the real metal; the moments lower it by about 40 meV per atom), antiferromagnetic bcc Cr (space group Im-3m) and O₂ molecules.", "Magnetism: ferromagnetic, with a net moment of 1.00 μB per formula unit (μ₀M = 0.148 T). The moments within atomic spheres, whose radii are about 0.4 of each atom's shortest bond and so grow with it, are Cr 0.80 μB.", "This is the lowest state found from 18 collinear starts. On the structure relaxed from parallel spins, rougher runs with fewer k-points give the states these energies in meV per Cr, by the share of Cr–Cr pairs that are opposed: parallel, 0; 1/4 at 3.88 Å, 1/4 at 5.88 Å and half at 5.92 Å, +9.8; 1/4 at 3.88 Å, 3/4 at 5.88 Å and half at 5.92 Å, +16.3; half at 3.88 Å, half at 5.88 Å and half at 5.92 Å, +16.6; all at 3.88 Å, all at 5.88 Å and none at 5.92 Å, +31. An order that turns over less often, as with two layers up and two down, or unevenly, as with one spin in four, lies closer to parallel spins, at +9.8 meV per Cr in the rougher runs, but isn't counted as the best other state. The list leaves out further states, from +25 up.", "The Cr ions lie on a symmetry axis with their d level partly filled. Uniform strains that split it led to no clearly lower state, but no run started from a Jahn–Teller distortion that alternates from ion to ion. So r²SCAN could have missed a gap that needs such a distortion, or an order of the orbitals or charges.", "Band gap (r²SCAN): none, so it is a metal. The density of states at the Fermi level, averaged over about 0.1 eV, is 0.52 per eV per atom. Its spin polarisation is 100%, in favour of the majority spin. It is a half-metal: the minority spin has a gap of 3.14 eV, with the Fermi level 2.51 eV above the gap's lower edge."]}, "run_times": {"this_calculation": ["r²SCAN single point, 17 runs: from 4 s (12 atoms, 5×5×5 k-mesh, light settings) to 17 s (24 atoms, 48 k-points, spin-polarised, light settings) on 4 vCPUs (AMD EPYC), summing to 2.4 min.", "r²SCAN single point, 9 runs (spin-polarised): from 8 s (24 atoms, 64 k-points, light settings) to 51 s (48 atoms, 32 k-points, light settings) on 16 vCPUs, summing to 3.3 min.", "r²SCAN relaxation, 2 runs (12 atoms, 256 k-points, spin-polarised): 11 s (7 steps) and 19 s (8 steps) on 16 vCPUs.", "r²SCAN single point with band energies, 2 runs (12 atoms, 576 k-points, spin-polarised): 9 s (bands at 9 k-points) and 16 s (bands at 146 k-points) on 16 vCPUs (AMD EPYC).", "Together these used 77 vCPU-minutes."]}}